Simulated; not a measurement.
{"formula": "Cr2MnCo", "space_group": "P4mm", "property": "relaxed structure and formation energy", "method": {"name": "r²SCAN", "program": "dft", "known_error": "On magnetic metals in our tests, it missed measured formation enthalpies by 0.08 eV per atom and volumes by 2% on average. Its competing phases and elements may have used any of our builds. Put on one zero, their energies agreed within 0.13 meV per atom in nine of ten, but about one magnetic run in fifty ended in another state."}, "notes": ["A learned potential took the relaxation's first steps, and DFT finished it. No distortion of lower symmetry was looked for, except any that an order of spins or orbitals brings, so the crystal may be unstable against one.", "The hull is built from a list of measured and predicted phases of these elements, in the same method. Most of those were relaxed by a learned potential and then loosely by DFT, which in a few left the potential's cell as it was.", "In our tests the cohesive energies of 22 transition metals missed by 0.4 eV per atom on average, and a compound carries its elements' errors in proportion.", "The states at the Fermi level are averaged over about 0.1 eV.", "A label such as Cr1 counts that element's sites, in the structure's order.", "Our list of phases has no other structure of this formula, so none was compared.", "r²SCAN puts the magnetic metals Cr, Fe and Co too low in energy beside many of their compounds, so one that has been made can seem unstable, most of all where that element is among its competing phases. In our tests, the formation energies of CoSb, Co₂P, Zr₂Co, HfCo₂, FeGe, FeSi and Cr₃Si lay about 0.1 to 0.2 eV per atom above measured ones, but those of Pt's alloys with Cr or Fe (CrPt₃, FePt, FePt₃ and Fe₃Pt) lay about as far below.", "r²SCAN can give a metal moments that are too large, or that the real one lacks, and can choose the wrong order.", "r²SCAN's large moments on Cr made several metals' volumes over 5% too large in our tests."], "structure": {"cell": {"a": 2.938, "c": 5.753}, "sites": [["Cr", "1a", 0, 0, 0], ["Cr", "1b", 0.5, 0.5, 0.2595], ["Mn", "1a", 0, 0, 0.5216], ["Co", "1b", 0.5, 0.5, 0.767]], "relaxed_in": "r²SCAN", "before_relaxation": {"source": "a calculated one from the Alexandria database", "space_group": "P4mm", "cell": {"a": 2.894, "c": 5.63}, "sites": [["Cr", "1a", 0, 0, 0], ["Cr", "1b", 0.5, 0.5, 0.2471], ["Mn", "1a", 0, 0, 0.4985], ["Co", "1b", 0.5, 0.5, 0.7501]]}}, "values": {"formation_energy_eV_per_atom": -0.001, "energy_above_hull_meV_per_atom": 93, "cohesive_energy_eV_per_atom": 3.73, "band_gap_eV": 0.0, "states_at_fermi_level_per_eV_per_atom": 0.38, "unenhanced_sommerfeld_coefficient_mJ_per_K2_per_mol_of_atoms": 0.9, "density_g_per_cm3": 7.29, "volume_Å3_per_atom": 12.41, "magnetic_order": "ferrimagnetic", "kind_of_order_is_decided_in_this_method": true, "net_moment_μB_per_formula_unit": 4.07, "dimensions_of_bonding": 3, "is_polar": true, "nearest_neighbours_Å": {"Cr–Co": 2.47, "Mn–Co": 2.51, "Cr–Cr": 2.56}, "neighbours": {"Cr1": "4 Co at 2.47 Å, 8 Cr (4 at 2.56 and 4 at 2.94 Å) and 2 Mn at 2.75 and 3.00 Å", "Cr2": "8 Cr (4 at 2.56 and 4 at 2.94 Å), 4 Mn at 2.57 Å and 2 Co at 2.83 and 2.92 Å", "Mn": "4 Co at 2.51 Å, 6 Cr (4 at 2.57, 1 at 2.75 and 1 at 3.00 Å) and 4 Mn at 2.94 Å", "Co": "6 Cr (4 at 2.47, 1 at 2.83 and 1 at 2.92 Å) and 4 Mn at 2.51 Å"}, "shortest_distances_of_other_pairs_Å": {"Co–Co": 2.94}, "lowest_mixture_of_other_formulas": [{"formula": "Cr", "share_of_atoms": 0.5}, {"formula": "MnCo2", "space_group": "Cmmm", "share_of_atoms": 0.25, "formation_energy_eV_per_atom": -0.151, "structure_is_from": "our own calculations"}, {"formula": "Mn2Co", "space_group": "I4/mmm", "share_of_atoms": 0.25, "formation_energy_eV_per_atom": -0.227, "structure_is_from": "our own calculations"}], "energy_above_that_mixture_meV_per_atom": 93}, "notes_on_the_results": {"notes": ["The formation energy is relative to antiferromagnetic bcc Cr, antiferromagnetic δ-Mn (lower in r²SCAN than its usual form) and ferromagnetic fcc Co (lower in r²SCAN than its usual form)."]}, "run_times": {"relaxation_and_ground_state": ["The learned potential PET-OMat, first guess at the structure, which DFT may not use (4 atoms): 7 s on 4 vCPUs (AMD EPYC).", "r²SCAN single point (4 atoms, 192 k-points, spin-polarised): 25 s on 4 vCPUs (Intel Xeon).", "r²SCAN relaxation (4 atoms, 810 k-points, spin-polarised, 7 steps): 39 s on 4 vCPUs (Intel Xeon).", "r²SCAN relaxation, 2 runs (spin-polarised): 14 s (8 atoms, 400 k-points, 8 steps) and 49 s (4 atoms, 4,096 k-points, 5 steps) on 16 vCPUs.", "r²SCAN single point, 29 runs (spin-polarised, light settings): from 11 s (4 atoms, 600 k-points) to 52 s (8 atoms, 324 k-points) on 4 vCPUs (Intel Xeon), summing to 11 min.", "r²SCAN single point, 5 runs (8 atoms, spin-polarised): from 8 s (400 k-points, light settings) to 39 s (864 k-points) on 16 vCPUs (Intel Xeon), summing to 78 s.", "r²SCAN single point with band energies (4 atoms, 4,096 k-points, bands at 364 k-points, spin-polarised): 23 s on 16 vCPUs (Intel Xeon).", "Together these used 93 vCPU-minutes."]}}